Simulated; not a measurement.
{"formula": "KNaS2", "space_group": "P-62m", "property": "Bader charges", "method": {"name": "r²SCAN+rVV10, with Bader's analysis of the density", "program": "our DFT code", "known_error": "In our tests on over 100 crystals, our DFT code's and VASP's mean charges of an element differed by 0.01 e in the median, and by about 0.3 e at most, in perchlorates, where our DFT code's match a calculation with all the electrons."}, "notes": ["A Bader charge is not an oxidation state: in a salt it's usually smaller, and in an alloy it also counts how the atoms share the space.", "Our own script averages the atoms' charges, and gives any maximum of the density on a bond between two like atoms of a non-metal or metalloid to those atoms.", "The remaining notes are on the crystal's structure and ground state.", "The gap in r²SCAN+rVV10 is typically 20 to 30% too narrow, by our tests."], "values": {"mean_charges_e": {"K": 0.79, "Na": 0.87, "S": -0.83}, "mean_basin_volumes_Å3": {"K": 20.9, "Na": 10.5, "S": 36.3}}, "structure": {"cell": {"a": 7.945, "c": 5.728}, "sites": [["K", "3f", 0.3632, 0, 0], ["Na", "3g", 0.6886, 0, 0.5], ["S", "2e", 0, 0, 0.188], ["S", "4h", "1/3", "2/3", 0.3149]], "relaxed_in": "r²SCAN+rVV10", "starting_structure": "a calculated one from the Open Quantum Materials Database"}, "ground_state": {"method": "r²SCAN+rVV10", "program": "our DFT code", "energy_above_hull_meV_per_atom": 46, "magnetic_order": "none"}, "run_times": {"this_property": ["Our DFT code, r²SCAN+rVV10 single point with Bader charges (12 atoms, 175 k-points): 43 s on 4 vCPUs (Intel Xeon)."]}}